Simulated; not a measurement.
{"formula": "HfV3O9", "space_group": "Cc", "property": "surface energy and band edges", "of": {"face": "(1 0 0)", "terminations": ["O, with V at 0.46 Å, O at 0.64 Å and O at 0.94 Å beneath it as cut", "O, with Hf at 0.34 Å, O at 0.64 Å, O at 1.41 Å and V at 1.84 Å beneath it as cut"]}, "method": {"name": "r²SCAN+U (U = 1 eV on V) on a slab", "program": "dft"}, "notes": ["The cut breaks 5.4 Hf–O (2.07 to 2.10 Å) and 2.7 V–O (1.68 Å) bonds per nm², for the two new faces together.", "The slab's two sides differ, so its energy and stress are their means, and any pair of numbers is in the order of the terminations.", "With a U, the d or f electrons at a face may have several states, and no other was sought.", "The slab is bare and stoichiometric. A learned potential (PET-OMat) chose its cut.", "The values leave out spin–orbit coupling.", "The remaining notes are on the crystal's structure and ground state.", "r²SCAN+U can choose the wrong magnetic order, or give one to a crystal that really has none.", "A U can give moments to a compound with one d electron that really has none, as it does the metal SrVO₃, and VO₂, whose ions really pair."], "caution": "Some of these results are doubtful; see the notes after them.", "structure": {"cell": {"a": 14.562, "b": 7.153, "c": 10.452, "beta": 126.57}, "sites": [["Hf", "4a", 0, 0.2433, 0], ["V", "4a", 0.1284, 0.4064, 0.8181], ["V", "4a", 0.2543, 0.0413, 0.7553], ["V", "4a", 0.3645, 0.3987, 0.6746], ["O", "4a", 0.0259, 0.3536, 0.8425], ["O", "4a", 0.091, 0.4554, 0.1606], ["O", "4a", 0.1451, 0.0828, 0.1007], ["O", "4a", 0.2005, 0.192, 0.8217], ["O", "4a", 0.2467, 0.4907, 0.5038], ["O", "4a", 0.3242, 0.1715, 0.6953], ["O", "4a", 0.3497, 0.1072, 0.4005], ["O", "4a", 0.4042, 0.4695, 0.3333], ["O", "4a", 0.4708, 0.3779, 0.6549]], "relaxed_in": "r²SCAN+U (U = 1 eV on V)", "starting_structure": "a calculated one from the Alexandria database", "slab": {"atoms": 78, "thickness_A": 17.5, "surface_cell": {"a": 7.15, "b": 10.45, "gamma": 90.0}}}, "values": {"mean_surface_energy_J_per_m2": null, "ionisation_energy_eV": null, "electron_affinity_eV": null}, "ground_state": {"method": "r²SCAN+U", "program": "dft", "energy_above_hull_meV_per_atom": 51, "magnetic_order": "ferromagnetic", "kind_of_order_is_decided_in_this_method": false}, "notes_on_the_results": {"notes": ["Those differ slightly, which adds to the error of any difference between the runs, and can by itself fail a check.", "As cut, the slab has an electric field inside, from a polar cut or from charge that passes between its sides, and it wasn't relaxed. Another termination of this face needn't have one. Such a field tilts a slab's levels, and makes its energy depend on its thickness. So its figures are unreliable, and none is given as a value.", "The remaining notes are on the crystal's structure and ground state.", "The magnetic order is undecided, since the lowest states are too close to rank with confidence."], "on_the_method": {"known_error": "None applies, since it gives no value."}}, "run_times": {"this_property": ["The learned potential PET-OMat, first guess at the structure, which DFT may not use (26 atoms): 10 s on 4 vCPUs (Intel Xeon).", "The learned potential PET-OMat, screening and relaxations of candidate slabs, 5 runs: from 2.2 min (at most 96 atoms, 1 face) to 14 min (at most 96 atoms, 12 faces) on 16 vCPUs (AMD EPYC), summing to 30 min.", "r²SCAN+U single point, 3 runs (spin-polarised, cell with vacuum): from 32 min (78 atoms, 16 k-points) to 58 min (78 atoms, 48 k-points) on 32 vCPUs, summing to 2.3 h.", "r²SCAN+U single point (78 atoms, 12 k-points, spin-polarised, cell with vacuum): 49 min on 16 vCPUs (AMD EPYC).", "r²SCAN+U single point, 17 runs (spin-polarised): from 29 s (26 atoms, 72 k-points) to 36 min (78 atoms, 42 k-points, cell with vacuum) on 16 vCPUs (AMD EPYC), summing to 2.2 h.", "r²SCAN+U single point (130 atoms, 35 k-points, spin-polarised, cell with vacuum): 44 min on 32 vCPUs (AMD EPYC).", "r²SCAN+U relaxation in a fixed cell, 5 runs (spin-polarised): from 2.6 min (26 atoms, 96 k-points, 9 steps) to 7.4 min (78 atoms, 15 k-points, cell with vacuum, 6 steps) on 16 vCPUs (AMD EPYC), summing to 25 min.", "r²SCAN+U relaxation in a fixed cell (52 atoms, 9 k-points, spin-polarised, cell with vacuum, 21 steps): 76 min on 16 vCPUs (AMD EPYC).", "r²SCAN+U single point with band energies, 2 runs (spin-polarised): 22 s (26 atoms, 45 k-points, bands at 1 k-point) and 4.5 min (78 atoms, 16 k-points, bands at 17 k-points, cell with vacuum) on 16 vCPUs (AMD EPYC).", "r²SCAN+U single point with band energies (26 atoms, 18 k-points, bands at 1 k-point, spin-polarised): 33 s on 4 vCPUs (AMD EPYC).", "HSE06 single point with band energies (26 atoms, 18 k-points, bands at 2 k-points, spin-polarised): 91 s on 16 vCPUs (AMD EPYC).", "HSE06 single point, unfinished (52 atoms, 4 k-points, spin-polarised, cell with vacuum): 20 h on 16 vCPUs (AMD EPYC).", "Together these used 502 vCPU-hours.", "These runs were for 5 cuts of its faces together."]}}